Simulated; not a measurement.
{"formula": "RuSi4P4", "space_group": "P1", "property": "piezoelectric response", "method": {"name": "r²SCAN, from the Berry phases and stresses of strained cells, the Born charges and the vibrations at Γ, at 0 K", "program": "dft", "known_error": "In our tests of r²SCAN on three crystals like wurtzite, d₃₃ was 2 to 20% from the measured one, and a soft crystal's coefficients, or those whose electrons' and atoms' parts largely cancel, can be much further off."}, "notes": ["The coefficients are the independent ones of one domain, in Voigt's notation, with x along a and y in the plane of a and b. e is for a held strain, and d for a free crystal.", "The remaining notes are on the crystal's structure and ground state.", "The gap in r²SCAN is typically 20 to 30% too narrow, by our tests."], "values": {"largest_longitudinal_e_C_per_m2": 0.24, "largest_longitudinal_d_pC_per_N": 1.4, "largest_shear_d_pC_per_N": 2.3, "size_of_hydrostatic_d_pC_per_N": 1.1, "largest_longitudinal_g_mV_m_per_N": 9.0, "largest_thickness_coupling_k2_percent": 0.2, "largest_shear_thickness_coupling_k2_percent": 0.2, "largest_clamped_film_e31f_C_per_m2": 0.22, "largest_harvesting_figure_GPa": 0.3, "e_C_per_m2": {"e11": 0.24, "e12": 0.08, "e13": -0.04, "e14": 0.01, "e15": 0.03, "e16": -0.03, "e21": 0.03, "e22": 0.15, "e23": 0.14, "e24": 0.02, "e25": 0.0, "e26": 0.04, "e31": 0.01, "e32": 0.03, "e33": 0.06, "e34": 0.08, "e35": -0.08, "e36": 0.03}, "d_pC_per_N": {"d11": 1.3, "d12": 0.1, "d13": -0.7, "d14": 0.0, "d15": 0.3, "d16": -0.3, "d21": -0.2, "d22": 0.5, "d23": 0.5, "d24": 0.2, "d25": 0.0, "d26": 0.4, "d31": 0.0, "d32": -0.1, "d33": 0.4, "d34": 1.2, "d35": -0.8, "d36": 0.3}}, "structure": {"cell": {"a": 4.952, "b": 5.652, "c": 6.18, "alpha": 85.5, "beta": 68.25, "gamma": 70.65}, "sites": [["Ru", "1a", 0, 0, 0], ["Si", "1a", 0.2373, 0.3456, 0.4334], ["Si", "1a", 0.3598, 0.5967, 0.8813], ["Si", "1a", 0.6712, 0.777, 0.2267], ["Si", "1a", 0.8451, 0.974, 0.6901], ["P", "1a", 0.1609, 0.0181, 0.3198], ["P", "1a", 0.3424, 0.2296, 0.7593], ["P", "1a", 0.6209, 0.4132, 0.1237], ["P", "1a", 0.7676, 0.6446, 0.5643]], "relaxed_in": "r²SCAN", "starting_structure": "a calculated one from the Materials Project"}, "ground_state": {"method": "r²SCAN", "program": "dft", "energy_above_hull_meV_per_atom": 0, "magnetic_order": "none"}, "notes_on_the_results": {"notes": ["Elastic constants, with the atoms free and no field: C₁₁ = 223, C₁₂ = 68.9, C₁₃ = 90.3, C₂₂ = 270, C₂₃ = 51.7, C₃₃ = 244, C₄₄ = 92.7, C₅₅ = 125 and C₆₆ = 111 GPa, among others.", "The longitudinal e is largest in size along (x, y, z) = (1.00, −0.05, 0.06), at +0.24 C/m². Of that, +0.08 comes from the electrons with the atoms held, and +0.16 from the atoms' shifts, to which the vibration at 230 cm⁻¹ (39% Ru, 35% Si and 25% P, by kinetic energy) gives +0.10.", "A plate's most nearly longitudinal thickness vibration has a coupling k² of up to 0.2%, with the plate's normal along (x, y, z) = (−1.00, 0.10, 0.00). Along it, the static permittivity with the cell held is 16.9, and the stiffness against stretching is 221 GPa. A shear thickness vibration's k² is up to 0.2%, with the normal along (x, y, z) = (−0.77, 0.38, 0.51).", "In a film that its substrate holds in the plane, the transverse coefficient e₃₁,f, which is the charge on its faces for a stretch in the plane, is up to 0.22 C/m² in size, with the film's normal along (x, y, z) = (−0.58, −0.07, 0.81). The harvesting figure e₃₁,f²/ε is up to 0.3 GPa, with the normal along (x, y, z) = (−0.58, −0.11, 0.81), where the film's relative permittivity is 17.5.", "In size, the largest longitudinal d is 1.4 pC/N, along (x, y, z) = (−0.99, 0.17, 0.00). The largest voltage coefficient g of a plate with electrodes on its faces, which is d over the free crystal's permittivity, both along its normal, is 9.0 mV m/N, along (x, y, z) = (0.99, −0.14, 0.05). The largest shear coefficient of any cut is 2.3 pC/N in size, with the field along (x, y, z) = (−0.76, 0.37, 0.53), and the shear in a plane that contains the field. The hydrostatic coefficient, which is the polarisation that an equal pressure on all sides gives, is 1.1 pC/N in size."]}, "run_times": {"this_property": ["r²SCAN DFPT Γ-point phonons, permittivity and Born charges with their ground state (9 atoms, 120 k-points, 288-point k-mesh for the field's response in a reduced basis): 6.2 min on 16 vCPUs (AMD EPYC).", "r²SCAN single point with Berry-phase polarisation, 13 runs (9 atoms, 252 k-points): 11 to 29 s each on 16 vCPUs, summing to 3.6 min.", "Together these used 2.6 vCPU-hours."]}}